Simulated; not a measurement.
{"formula": "LaYRhGa", "space_group": "Amm2", "property": "relaxed structure and formation energy", "method": {"name": "r²SCAN", "program": "dft", "known_error": "On alloys and other crystals with few anions or none in our tests, it missed measured formation enthalpies by 0.05 eV per atom and volumes by 1.5% on average. Its competing phases and elements may have used any of our builds. Put on one zero, their energies agreed within 0.13 meV per atom in nine of ten, but about one magnetic run in fifty ended in another state."}, "notes": ["A learned potential took the relaxation's first steps, and DFT finished it. No distortion of lower symmetry was looked for, except any that an order of spins or orbitals brings, so the crystal may be unstable against one.", "The hull is built from a list of measured and predicted phases of these elements, in the same method. Most of those were relaxed by a learned potential and then loosely by DFT, which in a few left the potential's cell as it was.", "In our tests the cohesive energies of 22 transition metals missed by 0.4 eV per atom on average, and a compound carries its elements' errors in proportion.", "The states at the Fermi level are averaged over about 0.1 eV.", "The formation energy is relative to double hcp La, hcp Y (ferromagnetic in r²SCAN, unlike the real metal; the moments lower that metal by about 40 meV per Y atom), fcc Rh and α-Ga.", "Our list of phases has no other structure of this formula, so none was compared."], "values": {"formation_energy_eV_per_atom": -0.74, "energy_above_hull_meV_per_atom": 51, "cohesive_energy_eV_per_atom": 4.82, "band_gap_eV": 0.0, "states_at_fermi_level_per_eV_per_atom": 0.77, "unenhanced_sommerfeld_coefficient_mJ_per_K2_per_mol_of_atoms": 1.8, "density_g_per_cm3": 6.85, "volume_Å3_per_atom": 24.25, "magnetic_order": "none", "dimensions_of_bonding": 3, "is_polar": true, "nearest_neighbours_Å": {"La–Rh": 2.56, "Rh–Ga": 2.65, "Y–Ga": 2.95}, "neighbours": {"La": "3 Rh (1 at 2.56 and 2 at 3.30 Å), 4 Ga at 3.26 Å and 6 Y (2 at 3.68 and 4 at 3.73 Å)", "Y": "3 Ga (2 at 2.95 and 1 at 3.05 Å), 4 Rh at 3.14 Å and 6 La (2 at 3.68 and 4 at 3.73 Å)", "Rh": "3 La (1 at 2.56 and 2 at 3.30 Å), 2 Ga at 2.65 Å and 4 Y at 3.14 Å", "Ga": "2 Rh at 2.65 Å (112° apart), 3 Y (2 at 2.95 and 1 at 3.05 Å) and 4 La at 3.26 Å"}, "lowest_mixture_of_other_formulas": [{"formula": "YGa", "space_group": "Cmcm", "share_of_atoms": 0.269, "formation_energy_eV_per_atom": -0.764, "structure_is_from": "the Materials Project"}, {"formula": "La4Rh3", "space_group": "I-43d", "share_of_atoms": 0.269, "formation_energy_eV_per_atom": -0.736, "structure_is_from": "the Materials Project"}, {"formula": "Y3Rh2Ga2", "space_group": "Pbcm", "share_of_atoms": 0.269, "formation_energy_eV_per_atom": -0.89, "structure_is_by_analogy": true}, {"formula": "La5Rh3Ga2", "space_group": "I2_13", "share_of_atoms": 0.192, "formation_energy_eV_per_atom": -0.767, "structure_is_by_analogy": true}], "energy_above_that_mixture_meV_per_atom": 51}, "structure": {"cell": {"a": 4.394, "b": 4.394, "c": 10.049}, "sites": [["La", "2a", 0, 0, 0], ["Y", "2b", 0.5, 0, 0.2942], ["Rh", "2a", 0, 0, 0.7457], ["Ga", "2b", 0.5, 0, 0.598]], "relaxed_in": "r²SCAN", "before_relaxation": {"source": "a calculated one from the Alexandria database", "space_group": "Amm2", "cell": {"a": 4.356, "b": 4.362, "c": 10.277}, "sites": [["La", "2a", 0, 0, 0], ["Y", "2b", 0.5, 0, 0.2914], ["Rh", "2a", 0, 0, 0.7403], ["Ga", "2b", 0.5, 0, 0.5916]]}}, "notes_on_the_results": {"notes": ["No lower state came from starting with parallel or opposed spins."]}, "run_times": {"relaxation_and_ground_state": ["The learned potential PET-MAD, first guess at the structure, which DFT may not use (4 atoms): 11 s on 4 vCPUs (Intel Xeon).", "r²SCAN single point, 9 runs: from 11 s (4 atoms, 320 k-points, light settings) to 24 s (8 atoms, 160 k-points, spin-polarised, light settings) on 4 vCPUs (AMD EPYC), summing to 2.5 min.", "r²SCAN relaxation (4 atoms, 420 k-points, 8 steps): 24 s on 4 vCPUs (AMD EPYC).", "r²SCAN relaxation (4 atoms, 2,160 k-points, 5 steps): 25 s on 16 vCPUs (AMD EPYC).", "r²SCAN single point with band energies (4 atoms, 480 k-points, bands at 382 k-points): 21 s on 4 vCPUs (AMD EPYC).", "Together these used 20 vCPU-minutes."]}}